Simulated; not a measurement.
{"formula": "K4Ac3CdO8", "space_group": "C2/m", "property": "magnetic ground state among collinear orders", "method": {"name": "r²SCAN", "program": "dft", "known_error": "On oxides and halides that come out as metals without a U in our tests, it told rightly whether a magnet has a net moment or is an antiferromagnet in 25 of 44, and gave moments to 32 of 38 that have no magnetic order."}, "notes": ["The moments are spins alone, and a site's is that within a sphere whose radius is about 0.4 of its atom's shortest bond.", "A label such as O1 counts that element's sites, in the structure's order.", "The values with spin–orbit coupling rest on a further run, with no atom moved and the spins started along c. All the others leave it out.", "r²SCAN can give a metal moments that are too large, or that the real one lacks, and can choose the wrong order."], "caution": "Some of these results are doubtful; see the notes after them.", "structure": {"cell": {"a": 13.183, "b": 7.382, "c": 7.543, "beta": 123.58}, "sites": [["K", "2a", 0, 0, 0], ["K", "2b", 0, 0.5, 0], ["K", "4e", 0.25, 0.25, 0], ["Cd", "2c", 0, 0, 0.5], ["Ac", "2d", 0, 0.5, 0.5], ["Ac", "4f", 0.25, 0.25, 0.5], ["O", "4i", 0.257, 0, 0.7233], ["O", "4i", 0.2711, 0, 0.2992], ["O", "8j", 0.0173, 0.2337, 0.3084]], "relaxed_in": "r²SCAN", "starting_structure": "a calculated one from the Alexandria database"}, "values": {"magnetic_order": "ferromagnetic", "kind_of_order_is_decided_in_this_method": false, "net_moment_μB_per_formula_unit": 1.0, "magnetisation_T": 0.038, "site_moments_μB": {"Cd": 0.03, "O1": 0.16, "O3": 0.15}, "spin_polarisation_at_fermi_level_percent": -98, "whole_band_gap_of_the_insulating_spin_eV": 2.94, "with_spin_orbit": {"sizes_of_spin_moments_μB": {"O": {"from": 0.02, "to": 0.12}}, "net_spin_moment_μB_per_formula_unit": 0.73}, "without_it_on_the_same_k_points": {"sizes_of_spin_moments_μB": {"O": {"from": 0.03, "to": 0.16}}, "net_spin_moment_μB_per_formula_unit": 1.0}, "list_of_orders": [{"order": "parallel spins", "energy_meV_per_magnetic_atom": 0}, {"order": "spins opposed in all of the O1–O3 pairs at 4.28 Å, all of the O3–O3 pairs at 4.42 Å, none at 5.14 Å, all of the O1–O1 pairs at 5.37 Å and 2/3 at 5.65 Å", "energy_meV_per_magnetic_atom": 0.5}, {"order": "spins opposed in all of the O3–O3 pairs at 4.42 Å and all at 5.14 Å", "energy_meV_per_magnetic_atom": 4.6}]}, "ground_state": {"method": "r²SCAN", "program": "dft", "energy_above_hull_meV_per_atom": 81}, "notes_on_the_results": {"notes": ["By their coarse meshes of k-points, the list's energies can be several meV off.", "The polarisation is averaged over about 0.1 eV, and is negative since it favours the minority spin.", "The magnetic order is undecided, since the lowest states are too close to rank with confidence. One of them has opposed spins and no net moment, and the values are for another.", "This is the lowest state found from 13 collinear starts. The list's distances and energies, per magnetic atom, are from rougher runs with fewer k-points, on the structure relaxed from parallel spins. With the full k-points, and relaxed only where that promised a gain, the best other state lies 0.4 meV per magnetic atom higher. The list leaves out further states, from +4.6 up. The atoms that count as magnetic here are 3/4 of the O.", "The ground state's Fermi level lies about 0.2 eV below a gap of about 2.7 eV, with 1 hole between them for every 16 atoms. It is a half-metal, with its gap in the majority spin. The crystal's carriers and moments are those of holes in its anions' p bands. A functional without exact exchange spreads such holes too far, and so can a hybrid on the same symmetric structure. A real crystal would probably trap them, on single anions or in bonds between two, and not be a magnetic metal."]}}